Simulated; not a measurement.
{"formula": "SrCaGa4", "space_group": "Immm", "property": "relaxed structure and formation energy", "method": {"name": "r²SCAN", "program": "dft", "known_error": "On alloys and other crystals with few anions or none in our tests, it missed measured formation enthalpies by 0.05 eV per atom and volumes by 1.5% on average. Its competing phases and elements may have used any of our builds. Put on one zero, their energies agreed within 0.13 meV per atom in nine of ten, but about one magnetic run in fifty ended in another state."}, "notes": ["A learned potential took the relaxation's first steps, and DFT finished it. No distortion of lower symmetry was looked for, except any that an order of spins or orbitals brings, so the crystal may be unstable against one.", "The hull is built from a list of measured and predicted phases of these elements, in the same method. Most of those were relaxed by a learned potential and then loosely by DFT, which in a few left the potential's cell as it was.", "The states at the Fermi level are averaged over about 0.1 eV.", "The formation energy is relative to fcc Sr (ferromagnetic in r²SCAN, unlike the real metal; the moments lower that metal by about 8 meV per Sr atom), fcc Ca and α-Ga."], "values": {"formation_energy_eV_per_atom": -0.581, "energy_above_hull_meV_per_atom": 21, "cohesive_energy_eV_per_atom": 3.12, "band_gap_eV": 0.0, "states_at_fermi_level_per_eV_per_atom": 0.39, "unenhanced_sommerfeld_coefficient_mJ_per_K2_per_mol_of_atoms": 0.92, "density_g_per_cm3": 4.62, "volume_Å3_per_atom": 24.35, "magnetic_order": "none", "dimensions_of_bonding": 3, "is_polar": false, "nearest_neighbours_Å": {"Ga–Ga": 2.46, "Ca–Ga": 3.37, "Sr–Ga": 3.38}, "neighbours": {"Sr": "12 Ga at 3.38 Å", "Ca": "12 Ga (8 at 3.37 and 4 at 3.39 Å)", "Ga": "3 Ga (1 at 2.46 and 2 at 2.47 Å), 3 Ca (2 at 3.37 and 1 at 3.39 Å) and 3 Sr at 3.38 Å"}, "lowest_mixture_of_other_formulas": [{"formula": "CaGa2", "space_group": "P6_3/mmc", "share_of_atoms": 0.5, "formation_energy_eV_per_atom": -0.601, "structure_is_from": "the Materials Project"}, {"formula": "SrGa2", "space_group": "P6/mmm", "share_of_atoms": 0.5, "formation_energy_eV_per_atom": -0.602, "structure_is_from": "the Materials Project"}], "energy_above_that_mixture_meV_per_atom": 21}, "structure": {"cell": {"a": 4.273, "b": 7.413, "c": 9.224}, "sites": [["Sr", "2a", 0, 0, 0], ["Ca", "2c", 0.5, 0.5, 0], ["Ga", "8l", 0, 0.3338, 0.2488]], "relaxed_in": "r²SCAN", "before_relaxation": {"source": "a calculated one from the Alexandria database", "space_group": "Immm", "cell": {"a": 4.32, "b": 7.499, "c": 9.233}, "sites": [["Sr", "2a", 0, 0, 0], ["Ca", "2c", 0.5, 0.5, 0], ["Ga", "8l", 0, 0.3335, 0.2484]]}}, "notes_on_the_results": {"notes": ["Another structure of this formula, one from Alexandria in space group Imm2, lies 23 meV per atom above the crystal.", "No moments survive from a start with parallel spins."]}, "run_times": {"relaxation_and_ground_state": ["The learned potential PET-MAD, first guess at the structure, which DFT may not use (6 atoms): 12 s on 4 vCPUs (AMD EPYC).", "r²SCAN single point, 4 runs (6 atoms): from 7 s (256 k-points, light settings) to 20 s (720 k-points) on 4 vCPUs, summing to 47 s.", "r²SCAN relaxation (6 atoms, 288 k-points, 5 steps): 35 s on 4 vCPUs (Intel Xeon).", "r²SCAN single point with band energies (6 atoms, 360 k-points, bands at 244 k-points): 7 s on 16 vCPUs (AMD EPYC).", "Together these used 8.1 vCPU-minutes."]}}